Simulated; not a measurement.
{"formula": "Cs2TlAgBr6", "space_group": "Fm-3m", "property": "relaxed structure and ground state", "method": {"name": "vdW-DF3-opt2", "program": "VASP 6.6.1", "in_general": "The crystal is relaxed with density functional theory in VASP, a plane-wave PAW code, using vdW-DF3-opt2, a nonlocal van der Waals functional, with spin. DFT starts from a learned potential's guess (PET-MAD or PET-OMat) where that lies near the starting structure, and from the starting structure too where the guess goes far. A few collinear magnetic orders are tried wherever a moment survives, and the relaxation keeps the starting symmetry unless such an order lowers it. All this is at 0 K, for perfectly ordered crystals, without zero-point energy, spin–orbit coupling or a Hubbard U. VASP gives the energies, forces and stresses, and our own optimiser moves the atoms and the cell, with the stress corrected for the finite cutoff."}, "structure": {"cell": {"a": 11.079}, "sites": [["Cs", "8c", 0.25, 0.25, 0.25], ["Tl", "4a", 0, 0, 0], ["Ag", "4b", 0.5, 0.5, 0.5], ["Br", "24e", 0.254, 0, 0]], "relaxed_in": "vdW-DF3-opt2", "starting_structure": "a calculated one from the Materials Project", "before_relaxation": {"space_group": "Fm-3m", "cell": {"a": 11.148}, "sites": [["Cs", "8c", 0.25, 0.25, 0.25], ["Tl", "4a", 0, 0, 0], ["Ag", "4b", 0.5, 0.5, 0.5], ["Br", "24e", 0.2515, 0, 0]]}}, "values": {"volume_Å3_per_atom": 34.0, "density_g_per_cm3": 5.16, "formation_energy_eV_per_atom": -1.061, "band_gap_eV": 0.0, "magnetic_order": "none"}, "notes_on_the_results": {"notes": ["Relaxed Cs₂TlAgBr₆: space group Fm-3m, 10 atoms in the primitive cell, 34.00 Å³ per atom, 5.16 g/cm³", "Neighbours: Cs has 12 Br at 3.92 Å [CsBr₁₂ cuboctahedron]. Tl has 6 Br at 2.81 Å [TlBr₆ octahedron]. Ag has 6 Br at 2.73 Å [AgBr₆ octahedron]. Br has 1 Ag at 2.73 Å, 1 Tl at 2.81 Å (Ag–Br–Tl 180°) and 4 Cs at 3.92 Å.", "Formation energy: −1.061 eV per atom, from bcc Cs (space group Im-3m), hcp Tl (space group P6_3/mmc), fcc Ag (space group Fm-3m) and solid Br₂ (space group Cmce).", "Magnetism: no moments. No lower state came from starting with parallel spins.", "Band gap (vdW-DF3-opt2): none, as the valence and conduction bands overlap, by at least 0.31 eV. The density of states at the Fermi level, averaged over about 0.1 eV, is 0.24 per eV per atom."]}, "run_times": {"this_calculation": ["VASP, vdW-DF3-opt2 single point, 4 runs (10 atoms): from 50 s (4×4×4 k-mesh, light settings) to 1.9 min (16 k-points, spin-polarised, light settings) on 16 vCPUs (AMD EPYC), summing to 5.2 min.", "The learned potential PET-OMat, finite-difference Hessian to precondition DFT's relaxation, 2 runs (10 atoms): 6 to 11 s each on 4 vCPUs.", "VASP, vdW-DF3-opt2 relaxation, 2 runs (10 atoms): 3.4 min (5×5×5 k-mesh, 3 steps) and 4.1 min (4×4×4 k-mesh, 5 steps) on 16 vCPUs (AMD EPYC).", "VASP, vdW-DF3-opt2 single point with band energies (10 atoms, 5×5×5 k-mesh, bands at 119 k-points): 4.1 min on 16 vCPUs (AMD EPYC).", "Together these used 4.5 vCPU-hours."]}}